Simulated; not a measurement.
{"formula": "Rb2CoV2O7", "space_group": "P-42_1m", "property": "Bader charges", "method": {"name": "r²SCAN+U (U = 2.3 eV on Co and 1 eV on V), with Bader's analysis of the density", "program": "our DFT code", "known_error": "In our tests on over 100 crystals, our DFT code's and VASP's mean charges of an element differed by 0.01 e in the median, and by about 0.3 e at most, in perchlorates, where our DFT code's match a calculation with all the electrons."}, "notes": ["Sites are numbered by element in the order of the structure's list, and are given only where an element's atoms differ by 0.05 e or more.", "A Bader charge is not an oxidation state: in a salt it's usually smaller, and in an alloy it also counts how the atoms share the space.", "Our own script averages the atoms' charges, and gives any maximum of the density on a bond between two like atoms of a non-metal or metalloid to those atoms.", "The remaining notes are on the crystal's structure and ground state.", "In our tests on oxides, the gap in r²SCAN with a U missed measured ones by 0.5 eV on average, and was about as often too wide as too narrow.", "r²SCAN+U can choose the wrong magnetic order, or give one to a crystal that really has none."], "caution": "The crystal's structure or ground state is in some doubt; see the notes after the results.", "values": {"mean_charges_e": {"Rb": 0.89, "Co": 1.43, "V": 2.26, "O": -1.1}, "charges_of_unlike_sites_e": {"O1": -1.18, "O2": -1.03, "O3": -1.12}, "mean_basin_volumes_Å3": {"Rb": 26.1, "Co": 12.1, "V": 7.8, "O": 18.2}}, "structure": {"cell": {"a": 8.509, "c": 5.903}, "sites": [["Rb", "4e", 0.1602, 0.6602, 0.4909], ["Co", "2a", 0, 0, 0], ["V", "4e", 0.358, 0.858, 0.0447], ["O", "2c", 0, 0.5, 0.8588], ["O", "4e", 0.3538, 0.8538, 0.7659], ["O", "8f", 0.0877, 0.1814, 0.8404]], "relaxed_in": "r²SCAN+U (U = 2.3 eV on Co and 1 eV on V)", "starting_structure": "a guess, made by putting other elements into another crystal's structure, and relaxing or resizing it with learned potentials"}, "ground_state": {"method": "r²SCAN+U", "program": "our DFT code", "energy_above_hull_meV_per_atom": 0, "magnetic_order": "ferromagnetic", "kind_of_order_is_decided_in_this_method": false}, "notes_on_the_results": {"notes": ["The basins leave out 3% of the cell, where the density is under 0.001 electrons per bohr³.", "The remaining notes are on the crystal's structure and ground state.", "The magnetic order is undecided, since the lowest states are too close to rank with confidence."]}, "run_times": {"this_property": ["Our DFT code, r²SCAN+U single point with Bader charges (24 atoms, 108 k-points, spin-polarised): 57 s on 16 vCPUs (Intel Xeon)."]}}